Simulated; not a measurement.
{"fragment": "Al(acac)(CH3)", "formula": "AlC6H10O2", "abbreviations": {"acac": "acetylacetonate, C5H7O2"}, "face": "Ru(10-15)", "about": "Part of a network of reactions for the thermal atomic layer deposition of Ru on itself. The slab was cut from the crystal at rev-vdW-DF2's lattice (a = 2.711, c = 4.276 Å), and is 7.2 Å thick, with its lowest 50% of atoms held. It has narrow (0001) terraces, between steps of both close-packed sorts. In rev-vdW-DF2's tests of this slab with Cl, CO and an adatom, a finer k-mesh than the energies' moved an energy of adsorption by up to 0.01 eV (0.6%), a wider cell (where the site was the same) by 0.01 eV (0.6%), and more held layers by 0.13 eV (7.0%), where the percentages are of those energies' mean size.", "method": "Plane-wave PAW DFT. rev-vdW-DF2 made the structures and vibrations, from starts that learned potentials proposed, and r²SCAN+rVV10, optB88-vdW and RPBE are single points on those structures. optB88-vdW is close kin to rev-vdW-DF2, so their agreement shows little, and RPBE has no dispersion, so it binds large fragments too weakly. A star marks what is adsorbed. Each fragment is alone in its cell on a clean face, where a film that grows is crowded and rough. Energies are electronic, with no zero-point energy unless they say so. The slab is Ru80, with its lowest 40 atoms held, in a cell of 1.35 nm² by 25 Å, with a dipole correction. Its k-mesh is 2×2 shifted for structures and 3×3 for energies, which are extrapolated from a Gaussian smearing of 0.2 eV. Each energy had a search for lower electronic states. rev-vdW-DF2's also tested for a magnet, and the other methods have spin only where it found one. Free molecules and solids were relaxed in rev-vdW-DF2 too, in cells and meshes of their own, and each method has one cutoff for them and the slab. Atoms count as bonded within 1.22 times the sum of their covalent radii plus 0.1 Å, and hollows of different stacking aren't told apart. Wavenumbers are with the slab held still, so by the reduced mass the stretch of a bond to one of its atoms is too low, by up to about half where that atom is much the lighter.", "search": "The learned potential PET-MAD relaxed 112 starts, which were made by docking it at random sites. It then tried 96 changes to the lowest. Another learned potential relaxed 144 more starts. DFT relaxed 5 of the proposed structures.", "known_errors": ["Against 9 binding energies of H, O and small molecules on Ru, Rh and Ir, derived from measurements, the mean absolute error was 0.33 eV (29% of the mean size) in rev-vdW-DF2, 0.49 (43%) in r²SCAN+rVV10, 0.33 (29%) in optB88-vdW and 0.29 (25%) in RPBE. In rev-vdW-DF2, all of them were too strong. RPBE's error is mostly that of NH₃ and two alkanes, which it binds too weakly or not at all. In rev-vdW-DF2, 7 differences between them of over 0.2 eV (0.61 on average) were 25% off, and 100% had the right sign. So rev-vdW-DF2 missed our pass mark (0.2 eV and 25%, with differences under 50% off and 85% right in sign). Trends between faces are barely tested. No measured case had a halogen, a precursor or a large ligand, or was on Mo or a compound.", "In all 26 whole reactions that were checked against tabulated enthalpies (of metal halides, carbonyls and RuO₄), all four methods put the way from the gaseous precursor to the film too far uphill, by a mean 1.6 to 1.9 eV a molecule (47% to 57% of the mean size). Their spread doesn't show this error, and how it's shared among the steps is unknown.", "A random 75 early fragments were searched again, about three times as hard and from another seed. In rev-vdW-DF2 that found a state over 0.1 eV lower (3% of a mean formation energy) in 6 of them, by at most 0.8 eV. The larger ones among them had had about 50 to 65 starts on PET-MAD, where later ones have 112."], "first_starts_that_became_something_else_on_PET-MAD": {"Al(CH3C(O)CC(CH3)O)(CH3)* + H*": 6, "Al(acac)* + CH3*": 3}, "formation_energy_eV": {"reaction": "Al(solid) + 6 CH4(g) + 2 H2O(g) → Al(acac)(CH3)* + 9 H2(g)", "rev-vdW-DF2": 1.11, "r²SCAN+rVV10": 1.25, "optB88-vdW": 0.94, "RPBE": 4.4, "range": "3.46 eV, 180% of their mean size (0.31 eV without RPBE)", "signs": "agree"}, "in_rev-vdW-DF2": {"bonded": "Al to 4 Ru; C to 1 Ru (×4); O to 1 Ru (×2)", "bonds_to_the_slab_Å": {"Al1–Ru(s)": [2.54, 2.74, 2.88, 2.89], "C2–Ru(s)": [2.53], "C10–Ru(s)": [2.27], "O11–Ru(s)": [2.15], "C12–Ru(s)": [2.24], "C14–Ru(s)": [2.23], "O19–Ru(s)": [2.24]}, "own_bonds_Å": {"Al1–C2": 2.02, "C6–C10": 1.51, "Al1–O11": 1.85, "C10–O11": 1.42, "C10–C12": 1.47, "C12–C14": 1.43, "C14–C15": 1.51, "Al1–O19": 1.85, "C14–O19": 1.4}, "bader_charge_e": -0.07, "bader_charges_e": {"Al1": 2.29, "C2": -0.71, "C6": 0.03, "C10": 0.36, "O11": -1.23, "C12": -0.13, "C14": 0.4, "C15": 0.01, "O19": -1.24}, "work_function_eV": {"clean": 4.87, "with_it": 4.05}, "d_band_centre_of_the_bonded_atoms_when_clean_eV": -1.44, "largest_move_of_a_slab_atom_Å": 0.12, "wavenumbers_cm-1": "78 87 111 125 165 173 182 208 219 237 253 269 284 307 325 333 374 385 452 461 532 547 575 595 625 659 780 809 829 929 982 987 998 1038 1140 1188 1232 1236 1298 1341 1344 1369 1403 1407 1414 1423 1457 2620 2625 2886 2909 2930 2978 2998 3016 3030 3039", "poses_and_their_eV_above_it_on_the_structures_mesh": [["Al to 4 Ru; C to 1 Ru (×4); O to 1 Ru (×2)", 0.0], ["Al to 5 Ru; C to 1 Ru (×5); H to 1 Ru; O to 1 Ru (×2)", 0.01], ["Al to 5 Ru; C to 1 Ru (×5); O to 1 Ru (×2); H to 1 Ru", 0.02], ["Al to 4 Ru; C to 1 Ru (×3); H to 1 Ru (×2); O to 1 Ru (×2)", 0.03]], "structure_Å": "Al1 0.00 0.00 0.96; C2 1.57 0.28 2.20; H3 1.29 1.15 2.82; H4 1.61 -0.62 2.84; H5 2.66 0.48 1.98; C6 -2.08 -3.01 2.81; H7 -3.07 -3.36 3.13; H8 -1.50 -3.86 2.45; H9 -1.57 -2.58 3.70; C10 -2.20 -1.95 1.74; O11 -0.92 -1.59 1.23; C12 -3.05 -0.79 2.03; H13 -3.90 -0.98 2.69; C14 -2.73 0.59 1.81; C15 -3.46 1.66 2.58; H16 -2.89 1.93 3.49; H17 -4.47 1.35 2.86; H18 -3.50 2.64 2.02; O19 -1.46 1.05 1.44; Ru(s) 0.48 0.26 -1.52; Ru(s) -1.87 1.38 -0.74; Ru(s) -1.55 -1.39 -0.81; Ru(s) 2.65 0.48 -0.07; Ru(s) -3.46 -2.84 0.08; Ru(s) -3.86 -0.14 0.03"}, "doubts": ["Some of these results are doubtful; see the notes after them."], "notes_on_the_results": {"doubts": ["In DFT 1 of its 5 starts didn't stay whole, and the lowest of those became Al(acac)* + CH3*, so this minimum may be a high and short-lived one, whose energy is no guide to how strongly the face binds it."]}, "run_times": ["a search for a fragment's poses with the learned potential PET-MAD (99 atoms): 1,023 s on 16 vCPUs (AMD EPYC).", "relaxations with a learned potential, and not DFT (99 atoms): 24 s on one shared H100.", "rev-vdW-DF2 relaxation of a slab, 6 runs (80 to 99 atoms): 45 to 348 s each on 16 vCPUs (AMD EPYC, Intel Xeon).", "rev-vdW-DF2 single point on a slab, with a search for lower electronic states, 4 runs (80 to 99 atoms): 31 to 1,281 s each on 16 vCPUs (AMD EPYC, Intel Xeon).", "r²SCAN+rVV10 single point on a slab, with a search for lower electronic states, 2 runs (80 to 99 atoms): 170 to 273 s each on 16 vCPUs (AMD EPYC).", "optB88-vdW single point on a slab, with a search for lower electronic states, 2 runs (80 to 99 atoms): 45 to 76 s each on 16 vCPUs (AMD EPYC).", "RPBE single point on a slab, with a search for lower electronic states, 2 runs (80 to 99 atoms): 39 to 214 s each on 16 vCPUs (AMD EPYC, Intel Xeon).", "rev-vdW-DF2 force constants of an adsorbate by finite differences in the DFT code, 4 runs (99 atoms): 642 to 1,057 s each on 16 vCPUs (AMD EPYC, Intel Xeon)."]}